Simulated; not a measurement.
{"formula": "C13H20O6S", "space_group": "P-1", "property": "electric field gradients and quadrupole couplings", "method": {"name": "r²SCAN+rVV10", "program": "dft", "known_error": "In our tests on 74 crystals, 83 quadrupole couplings of various elements lay typically 10% from the measured ones, and within 25% four times in five, though small ones can be far off."}, "notes": ["The gradients are for atoms at rest. Vzz is the tensor's principal value of largest size. A coupling is the size of eQVzz/h, for the isotope's tabulated quadrupole moment Q (Stone, IAEA, INDC(NDS)-0833, 2021). A site's number counts its element's sites in the structure's order.", "Our tests had no ²H. Where water or a CH₃, NH₃ or NH₄ group turns, a measured coupling is an average, and can be far smaller.", "The remaining notes are on the crystal's structure and ground state.", "In a crystal of molecules, the gap in r²SCAN+rVV10 was typically 35 to 45% narrower than by G₀W₀ in our tests."], "caution": "Some of these results are doubtful; see the notes after them.", "values": {"sites": {"C1": {"Vzz_1e21_V_per_m2": -0.51, "asymmetry": 0.57}, "C2": {"Vzz_1e21_V_per_m2": 1.14, "asymmetry": 0.48}, "C3": {"Vzz_1e21_V_per_m2": 1.29, "asymmetry": 0.66}, "C4": {"Vzz_1e21_V_per_m2": -0.67, "asymmetry": 0.94}, "C5": {"Vzz_1e21_V_per_m2": 1.91, "asymmetry": 0.4}, "C6": {"Vzz_1e21_V_per_m2": -0.3, "asymmetry": 0.93}, "C7": {"Vzz_1e21_V_per_m2": 3.97, "asymmetry": 0.03}, "C8": {"Vzz_1e21_V_per_m2": 3.79, "asymmetry": 0.9}, "C9": {"Vzz_1e21_V_per_m2": 3.47, "asymmetry": 0.13}, "C10": {"Vzz_1e21_V_per_m2": -0.78, "asymmetry": 0.92}, "C11": {"Vzz_1e21_V_per_m2": 4.06, "asymmetry": 0.21}, "C12": {"Vzz_1e21_V_per_m2": 1.2, "asymmetry": 0.81}, "C13": {"Vzz_1e21_V_per_m2": 2.04, "asymmetry": 0.34}, "H1": {"Vzz_1e21_V_per_m2": 2.72, "asymmetry": 0.02, "isotope": "2H", "quadrupole_coupling_size_MHz": 0.188, "highest_NQR_line_MHz": 0.142}, "H2": {"Vzz_1e21_V_per_m2": 2.79, "asymmetry": 0.01, "isotope": "2H", "quadrupole_coupling_size_MHz": 0.193, "highest_NQR_line_MHz": 0.145}, "H3": {"Vzz_1e21_V_per_m2": 2.86, "asymmetry": 0.04, "isotope": "2H", "quadrupole_coupling_size_MHz": 0.197, "highest_NQR_line_MHz": 0.15}, "H4": {"Vzz_1e21_V_per_m2": 2.65, "asymmetry": 0.04, "isotope": "2H", "quadrupole_coupling_size_MHz": 0.183, "highest_NQR_line_MHz": 0.139}, "H5": {"Vzz_1e21_V_per_m2": 2.75, "asymmetry": 0.03, "isotope": "2H", "quadrupole_coupling_size_MHz": 0.19, "highest_NQR_line_MHz": 0.144}, "H6": {"Vzz_1e21_V_per_m2": 2.71, "asymmetry": 0.04, "isotope": "2H", "quadrupole_coupling_size_MHz": 0.187, "highest_NQR_line_MHz": 0.142}, "H7": {"Vzz_1e21_V_per_m2": 2.74, "asymmetry": 0.02, "isotope": "2H", "quadrupole_coupling_size_MHz": 0.189, "highest_NQR_line_MHz": 0.143}, "H8": {"Vzz_1e21_V_per_m2": 2.75, "asymmetry": 0.05, "isotope": "2H", "quadrupole_coupling_size_MHz": 0.19, "highest_NQR_line_MHz": 0.145}, "H9": {"Vzz_1e21_V_per_m2": 2.82, "asymmetry": 0.04, "isotope": "2H", "quadrupole_coupling_size_MHz": 0.195, "highest_NQR_line_MHz": 0.148}, "H10": {"Vzz_1e21_V_per_m2": 2.79, "asymmetry": 0.0, "isotope": "2H", "quadrupole_coupling_size_MHz": 0.193, "highest_NQR_line_MHz": 0.145}, "H11": {"Vzz_1e21_V_per_m2": 2.8, "asymmetry": 0.03, "isotope": "2H", "quadrupole_coupling_size_MHz": 0.194, "highest_NQR_line_MHz": 0.147}, "H12": {"Vzz_1e21_V_per_m2": 2.61, "asymmetry": 0.15, "isotope": "2H", "quadrupole_coupling_size_MHz": 0.18, "highest_NQR_line_MHz": 0.142}, "H13": {"Vzz_1e21_V_per_m2": 2.64, "asymmetry": 0.07, "isotope": "2H", "quadrupole_coupling_size_MHz": 0.182, "highest_NQR_line_MHz": 0.14}, "H14": {"Vzz_1e21_V_per_m2": 3.73, "asymmetry": 0.16, "isotope": "2H", "quadrupole_coupling_size_MHz": 0.258, "highest_NQR_line_MHz": 0.204}, "H15": {"Vzz_1e21_V_per_m2": 2.67, "asymmetry": 0.03, "isotope": "2H", "quadrupole_coupling_size_MHz": 0.185, "highest_NQR_line_MHz": 0.14}, "H16": {"Vzz_1e21_V_per_m2": 2.72, "asymmetry": 0.01, "isotope": "2H", "quadrupole_coupling_size_MHz": 0.188, "highest_NQR_line_MHz": 0.142}, "H17": {"Vzz_1e21_V_per_m2": 2.75, "asymmetry": 0.04, "isotope": "2H", "quadrupole_coupling_size_MHz": 0.19, "highest_NQR_line_MHz": 0.144}, "H18": {"Vzz_1e21_V_per_m2": 2.68, "asymmetry": 0.07, "isotope": "2H", "quadrupole_coupling_size_MHz": 0.185, "highest_NQR_line_MHz": 0.142}, "H19": {"Vzz_1e21_V_per_m2": 2.64, "asymmetry": 0.04, "isotope": "2H", "quadrupole_coupling_size_MHz": 0.182, "highest_NQR_line_MHz": 0.139}, "H20": {"Vzz_1e21_V_per_m2": 2.75, "asymmetry": 0.06, "isotope": "2H", "quadrupole_coupling_size_MHz": 0.19, "highest_NQR_line_MHz": 0.145}, "O1": {"Vzz_1e21_V_per_m2": -14.4, "asymmetry": 0.09, "Vzz_axis": "at 90° to its shortest bond (to C)", "isotope": "17O", "quadrupole_coupling_size_MHz": 8.93, "highest_NQR_line_MHz": 2.67}, "O2": {"Vzz_1e21_V_per_m2": -18.4, "asymmetry": 0.97, "Vzz_axis": "at 90° to its shortest bond (to C)", "isotope": "17O", "quadrupole_coupling_size_MHz": 11.4, "highest_NQR_line_MHz": 3.03}, "O3": {"Vzz_1e21_V_per_m2": 12.5, "asymmetry": 0.28, "Vzz_axis": "at 45° to the line to its nearest atom, an H", "isotope": "17O", "quadrupole_coupling_size_MHz": 7.77, "highest_NQR_line_MHz": 2.3}, "O4": {"Vzz_1e21_V_per_m2": -16.5, "asymmetry": 0.86, "Vzz_axis": "at 86° to the line to its nearest atom, an H", "isotope": "17O", "quadrupole_coupling_size_MHz": 10.2, "highest_NQR_line_MHz": 2.76}, "O5": {"Vzz_1e21_V_per_m2": 12.3, "asymmetry": 0.17, "Vzz_axis": "towards a neighbouring S", "isotope": "17O", "quadrupole_coupling_size_MHz": 7.58, "highest_NQR_line_MHz": 2.26}, "O6": {"Vzz_1e21_V_per_m2": 12.5, "asymmetry": 0.08, "Vzz_axis": "towards a neighbouring S", "isotope": "17O", "quadrupole_coupling_size_MHz": 7.73, "highest_NQR_line_MHz": 2.32}, "S": {"Vzz_1e21_V_per_m2": -2.83, "asymmetry": 0.74, "isotope": "33S", "quadrupole_coupling_size_MHz": 4.76, "highest_NQR_line_MHz": 2.59}}}, "structure": {"cell": {"a": 7.244, "b": 9.114, "c": 9.751, "alpha": 97.06, "beta": 97.04, "gamma": 95.84}, "sites": [["C", "2i", 0.0047, 0.1464, 0.3853], ["C", "2i", 0.0427, 0.6073, 0.7052], ["C", "2i", 0.0882, 0.2894, 0.0255], ["C", "2i", 0.1239, 0.7687, 0.7032], ["C", "2i", 0.1253, 0.1613, 0.9195], ["C", "2i", 0.1708, 0.4113, 0.2852], ["C", "2i", 0.2079, 0.182, 0.3607], ["C", "2i", 0.2242, 0.5752, 0.2819], ["C", "2i", 0.2234, 0.3071, 0.1609], ["C", "2i", 0.2702, 0.3469, 0.4086], ["C", "2i", 0.335, 0.0788, 0.4235], ["C", "2i", 0.4219, 0.3559, 0.1304], ["C", "2i", 0.4946, 0.2409, 0.0302], ["H", "2i", -0.0013, 0.1773, 0.4967], ["H", "2i", 0.0395, 0.973, 0.6393], ["H", "2i", 0.0563, 0.7329, 0.9562], ["H", "2i", 0.0231, 0.1465, 0.8251], ["H", "2i", 0.062, 0.5398, 0.6085], ["H", "2i", 0.1187, 0.5598, 0.79], ["H", "2i", 0.0985, 0.3935, 0.9809], ["H", "2i", 0.1255, 0.0568, 0.9634], ["H", "2i", 0.1507, 0.8289, 0.8087], ["H", "2i", 0.2255, 0.3855, 0.5081], ["H", "2i", 0.2602, 0.7697, 0.666], ["H", "2i", 0.2824, 0.7612, 0.3978], ["H", "2i", 0.3218, 0.0786, 0.5339], ["H", "2i", 0.3602, 0.9201, 0.2767], ["H", "2i", 0.3682, 0.7196, 0.9961], ["H", "2i", 0.4223, 0.3725, 0.4191], ["H", "2i", 0.4219, 0.4612, 0.0884], ["H", "2i", 0.4806, 0.1165, 0.4139], ["H", "2i", 0.5006, 0.1347, 0.0709], ["H", "2i", 0.5208, 0.3771, 0.2266], ["O", "2i", 0.2171, 0.6326, 0.1754], ["O", "2i", 0.2189, 0.1643, 0.2118], ["O", "2i", 0.2673, 0.6529, 0.4086], ["O", "2i", 0.2868, 0.9297, 0.3539], ["O", "2i", 0.3451, 0.3297, 0.7947], ["O", "2i", 0.404, 0.0657, 0.793], ["S", "2i", 0.3486, 0.2, 0.8667]], "relaxed_in": "r²SCAN+rVV10", "starting_structure": "a measured one from the Crystallography Open Database"}, "ground_state": {"method": "r²SCAN+rVV10", "program": "dft", "energy_above_hull_meV_per_atom": 151, "magnetic_order": "none"}, "notes_on_the_results": {"notes": ["By Löwdin's projections, O1's p orbital along the axis of Vzz holds 1.82 electrons, and the two across it 1.48 each on average; O2's p orbital along the axis of Vzz holds 1.89 electrons, and the two across it 1.44 each on average; O4's p orbital along the axis of Vzz holds 1.91 electrons, and the two across it 1.49 each on average. These counts move charge from anions to cations, so they compare only between sites with like neighbours, and to about 0.03 electron. In our tests such counts followed large changes of a gradient, but not always those of about 10%.", "Where the asymmetry is near 1, Vzz's sign and axis say little.", "The remaining notes are on the crystal's structure and ground state.", "Its volume ends 6% smaller than in the measured structure from which it began. The calculation leaves out thermal and zero-point expansion."]}, "run_times": {"this_property": ["r²SCAN+rVV10 single point with electric field gradients (80 atoms, 72 k-points): 29 s on 16 vCPUs (Intel Xeon).", "r²SCAN+rVV10 single point (80 atoms, 72 k-points): 69 s on 16 vCPUs (Intel Xeon).", "Together these used 26 vCPU-minutes."]}}